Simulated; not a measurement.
{"series": "Binding of C₆H₅N₃, to give Ga(III) with n × benzotriazole, at a net charge of +3", "what_changes": "the number of ligands, n", "about": "These values are gathered from the members' own records, and the series may have further members that aren't given here. A pair of members is compared in the methods that have both. The methods disagree on it if two put it in opposite orders, each by more than any stated margin, and it's otherwise too close to tell if one is within that margin. Signs are counted likewise. A percentage is null where the mean size is within the margin. Agreement between methods doesn't show that they're right.", "quantities": [{"quantity": "log₁₀ K of binding, with 12 outer waters", "methods_and_checks": ["Single points in def2-TZVPD and SMD water, with any CCSD(T) in a local approximation (DLPNO) and near its basis limit, on B3LYP-D4's structures and vibrations of the lowest forms that a learned potential proposed, at 25 °C. Any CCSD(T) has ωB97M-V's outer waters. All methods share their arrangements, which scatter by about 6 kJ/mol a solute, so small differences between members may be chance. Against 553 binding constants that were measured, or follow from measured constants, ωB97M-V's values with 12 outer waters were 2.5 powers of ten off on average (50% of their mean size), with a mean error of +1.8. The other methods' average misses were: PBE0-D3(BJ) 3.3, r²SCAN-D4 2.9, CCSD(T) 2.5 (on 131). Between like-charged cases that differ only in the ion or the ligand, the 2741 changes were off by 67% of their measured mean size, and 92% of the 1754 of a power of ten or more had the right sign. Within one oxidation state, the 2708 changes were off by 67% of their measured mean size, and 92% of the 1736 of a power of ten or more had the right sign. The check of ωB97M-V, whose marks were 2 powers of ten, 50% and 85%, was missed."], "members": [{"member": "n = 1", "note": "[Ga(H₂O)₆]³⁺ + C₆H₅N₃ ⇌ [Ga(C₆H₅N₃)(H₂O)₅]³⁺ + H₂O.", "ωB97M-V": -1.7, "PBE0-D3(BJ)": -1.3, "r²SCAN-D4": -1.9}, {"member": "n = 2", "note": "[Ga(C₆H₅N₃)(H₂O)₅]³⁺ + C₆H₅N₃ ⇌ [Ga(C₆H₅N₃)₂(H₂O)₄]³⁺ + H₂O.", "ωB97M-V": 1.6, "PBE0-D3(BJ)": 1.4, "r²SCAN-D4": 0.6}], "agreement": {"margin": 0.5, "all methods": {"on_each_member's_sign": {"agree": 2, "disagree": 0}, "on_each_pair's_order": {"agree": 1, "disagree": 0}}, "PBE0-D3(BJ) against ωB97M-V": {"on_each_member's_sign": {"agree": 2, "disagree": 0}, "on_each_pair's_order": {"agree": 1, "disagree": 0}, "mean_difference": 0.1, "mean_absolute_difference_as_percent_of_the_mean_size": 18.2, "mean_absolute_difference_in_changes_between_members_as_percent_of_their_mean_size": 18.2}, "r²SCAN-D4 against ωB97M-V": {"on_each_member's_sign": {"agree": 2, "disagree": 0}, "on_each_pair's_order": {"agree": 1, "disagree": 0}, "mean_difference": -0.6, "mean_absolute_difference_as_percent_of_the_mean_size": 36.4, "mean_absolute_difference_in_changes_between_members_as_percent_of_their_mean_size": 24.2}}}, {"quantity": "log₁₀ K of binding, with no outer waters", "methods_and_checks": ["Single points in def2-TZVPD and SMD water, with any CCSD(T) in a local approximation (DLPNO) and near its basis limit, on B3LYP-D4's structures and vibrations of the lowest forms that a learned potential proposed, at 25 °C. Each species' form was chosen by ωB97M-V, allowing for outer waters, and so needn't be its lowest without them, or in another method. Against 553 binding constants that were measured, or follow from measured constants, ωB97M-V's values with no outer waters were 9.3 powers of ten off on average (185% of their mean size), with a mean error of +9.3. The other methods' average misses were: PBE0-D3(BJ) 10.0, r²SCAN-D4 10.1, LC-ωPBE-D3(BJ) 10.4, CCSD(T) 9.1 (on 188). Between like-charged cases that differ only in the ion or the ligand, the 2741 changes were off by 121% of their measured mean size, and 93% of the 1754 of a power of ten or more had the right sign. Within one oxidation state, the 2708 changes were off by 120% of their measured mean size, and 93% of the 1736 of a power of ten or more had the right sign. The check of ωB97M-V, whose marks were 2 powers of ten, 50% and 85%, was missed."], "members": [{"member": "n = 1", "note": "[Ga(H₂O)₆]³⁺ + C₆H₅N₃ ⇌ [Ga(C₆H₅N₃)(H₂O)₅]³⁺ + H₂O.", "ωB97M-V": 0.9, "PBE0-D3(BJ)": 1.6, "r²SCAN-D4": 0.9, "LC-ωPBE-D3(BJ)": 2.1}, {"member": "n = 2", "note": "[Ga(C₆H₅N₃)(H₂O)₅]³⁺ + C₆H₅N₃ ⇌ [Ga(C₆H₅N₃)₂(H₂O)₄]³⁺ + H₂O.", "ωB97M-V": 1.5, "PBE0-D3(BJ)": 1.8, "r²SCAN-D4": 1.3, "LC-ωPBE-D3(BJ)": 2.7}], "agreement": {"margin": 0.5, "all methods": {"on_each_member's_sign": {"agree": 2, "disagree": 0}, "on_each_pair's_order": {"agree": 0, "disagree": 0, "too_close_to_tell": 1}}, "PBE0-D3(BJ) against ωB97M-V": {"on_each_member's_sign": {"agree": 2, "disagree": 0}, "on_each_pair's_order": {"agree": 0, "disagree": 0, "too_close_to_tell": 1}, "mean_difference": 0.5, "mean_absolute_difference_as_percent_of_the_mean_size": 41.7, "mean_absolute_difference_in_changes_between_members_as_percent_of_their_mean_size": 66.7}, "r²SCAN-D4 against ωB97M-V": {"on_each_member's_sign": {"agree": 2, "disagree": 0}, "on_each_pair's_order": {"agree": 0, "disagree": 0, "too_close_to_tell": 1}, "mean_difference": -0.1, "mean_absolute_difference_as_percent_of_the_mean_size": 8.3, "mean_absolute_difference_in_changes_between_members_as_percent_of_their_mean_size": 33.3}, "LC-ωPBE-D3(BJ) against ωB97M-V": {"on_each_member's_sign": {"agree": 2, "disagree": 0}, "on_each_pair's_order": {"agree": 1, "disagree": 0}, "mean_difference": 1.2, "mean_absolute_difference_as_percent_of_the_mean_size": 100.0, "mean_absolute_difference_in_changes_between_members_as_percent_of_their_mean_size": 0.0}}}, {"quantity": "the product's shortest bond from the centre to that ligand, in Å", "methods_and_checks": ["B3LYP-D4 in C-PCM water, with no outer waters. Each species' form was chosen by ωB97M-V, allowing for outer waters, and so needn't be its lowest without them, or in another method."], "members": [{"member": "n = 1", "note": "In [Ga(C₆H₅N₃)(H₂O)₅]³⁺.", "B3LYP-D4": 2.011}, {"member": "n = 2", "note": "In [Ga(C₆H₅N₃)₂(H₂O)₄]³⁺.", "B3LYP-D4": 2.022}]}]}